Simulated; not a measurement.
{"formula": "K3TmV2O8", "space_group": "P-3m1", "property": "infrared spectrum", "method": {"name": "r²SCAN, from the harmonic vibrations at Γ and the Born charges", "program": "our DFT code", "known_error": "In our tests of r²SCAN on 200 measured infrared and Raman lines of 41 crystals, half of the frequencies were within 1.6% and nine in ten within 7%, soft ones worst, but no intensity was compared with a measurement; none of those tests used our PAW files with 4f in the core."}, "notes": ["By symmetry, the optical modes are 5A1g + 6Eg, seen in Raman spectra alone; 6A2u + 7Eu, seen in infrared spectra alone; and A1u + A2g, seen in neither.", "Only a few kinds of bond are examined in naming a mode's motion, so it may also stretch others.", "The lines are at their harmonic, transverse frequencies. Stability away from Γ wasn't calculated. Intensities are areas, averaged over directions and for a mole of the formula as it's written. A relative one has the largest as 100, and is null where symmetry forbids the line. Brackets give the direction of the field that is absorbed. Only the main shares of the kinetic energy are given.", "The remaining notes are on the crystal's structure and ground state.", "Tm is calculated as trivalent, with its 4f electrons held in the core, so their moment and levels are left out. Its PAW file is pslibrary's, regenerated with an added f projector that was set by agreement with VASP.", "Tm's empty 4f level may really lie below the conduction band, and narrow the gap.", "The gap in r²SCAN is usually too narrow, unless a real 4f level lies inside it."], "values": {"infrared_active_lines": 13, "strongest_line_cm-1": 763, "its_intensity_km_per_mol": 6146, "total_intensity_km_per_mol": 10784, "highest_polar_longitudinal_frequency_cm-1": 1011, "lines": [{"frequency_cm-1": 34, "symmetry": "Eu (⊥ c)", "relative_intensity": 1, "raman_active": false, "kinetic_energy": "K 75%, O 20%"}, {"frequency_cm-1": 43, "symmetry": "Eg", "relative_intensity": null, "raman_active": true, "kinetic_energy": "O 81%", "motion": "turns VO₄ groups"}, {"frequency_cm-1": 91, "symmetry": "A2g", "relative_intensity": null, "raman_active": false, "kinetic_energy": "O 100%", "motion": "turns VO₄ groups"}, {"frequency_cm-1": 106, "symmetry": "Eu (⊥ c)", "relative_intensity": 0, "raman_active": false, "kinetic_energy": "O 82%, K 17%", "motion": "turns VO₄ groups"}, {"frequency_cm-1": 119, "symmetry": "A2u (∥ c)", "relative_intensity": 1, "raman_active": false, "kinetic_energy": "K 89%"}, {"frequency_cm-1": 130, "symmetry": "A1g", "relative_intensity": null, "raman_active": true, "kinetic_energy": "K 81%"}, {"frequency_cm-1": 130, "symmetry": "Eg", "relative_intensity": null, "raman_active": true, "kinetic_energy": "K 84%, O 15%"}, {"frequency_cm-1": 135, "symmetry": "A1u", "relative_intensity": null, "raman_active": false, "kinetic_energy": "O 100%", "motion": "turns VO₄ groups"}, {"frequency_cm-1": 136, "symmetry": "Eu (⊥ c)", "relative_intensity": 4, "raman_active": false, "kinetic_energy": "K 83%"}, {"frequency_cm-1": 148, "symmetry": "A2u (∥ c)", "relative_intensity": 0, "raman_active": false, "kinetic_energy": "K 68%, Tm 29%"}, {"frequency_cm-1": 167, "symmetry": "Eg", "relative_intensity": null, "raman_active": true, "kinetic_energy": "O 68%, V 24%", "motion": "shifts VO₄ groups"}, {"frequency_cm-1": 174, "symmetry": "Eu (⊥ c)", "relative_intensity": 15, "raman_active": false, "kinetic_energy": "Tm 58%, O 31%"}, {"frequency_cm-1": 220, "symmetry": "A1g", "relative_intensity": null, "raman_active": true, "kinetic_energy": "O 43%, V 40%, K 17%", "motion": "shifts VO₄ groups"}, {"frequency_cm-1": 224, "symmetry": "A2u (∥ c)", "relative_intensity": 6, "raman_active": false, "kinetic_energy": "Tm 36%, O 24%, V 21%"}, {"frequency_cm-1": 312, "symmetry": "Eu (⊥ c)", "relative_intensity": 3, "raman_active": false, "kinetic_energy": "O 99%", "motion": "bends VO₄ groups"}, {"frequency_cm-1": 340, "symmetry": "Eg", "relative_intensity": null, "raman_active": true, "kinetic_energy": "O 100%", "motion": "bends VO₄ groups"}, {"frequency_cm-1": 371, "symmetry": "A2u (∥ c)", "relative_intensity": 2, "raman_active": false, "kinetic_energy": "O 76%, V 23%", "motion": "bends VO₄ groups"}, {"frequency_cm-1": 381, "symmetry": "A1g", "relative_intensity": null, "raman_active": true, "kinetic_energy": "O 83%", "motion": "bends VO₄ groups"}, {"frequency_cm-1": 381, "symmetry": "Eu (⊥ c)", "relative_intensity": 0, "raman_active": false, "kinetic_energy": "O 67%, V 31%", "motion": "bends VO₄ groups"}, {"frequency_cm-1": 391, "symmetry": "Eg", "relative_intensity": null, "raman_active": true, "kinetic_energy": "O 66%, V 33%", "motion": "bends VO₄ groups"}, {"frequency_cm-1": 763, "symmetry": "Eu (⊥ c)", "relative_intensity": 100, "raman_active": false, "kinetic_energy": "O 66%, V 34%", "motion": "stretches V–O antisymmetrically"}, {"frequency_cm-1": 770, "symmetry": "Eg", "relative_intensity": null, "raman_active": true, "kinetic_energy": "O 69%, V 31%", "motion": "stretches V–O antisymmetrically"}, {"frequency_cm-1": 842, "symmetry": "A2u (∥ c)", "relative_intensity": 27, "raman_active": false, "kinetic_energy": "O 86%", "motion": "stretches V–O"}, {"frequency_cm-1": 911, "symmetry": "A1g", "relative_intensity": null, "raman_active": true, "kinetic_energy": "O 99%", "motion": "stretches V–O symmetrically"}, {"frequency_cm-1": 952, "symmetry": "A2u (∥ c)", "relative_intensity": 15, "raman_active": false, "kinetic_energy": "O 82%, V 18%", "motion": "stretches V–O"}, {"frequency_cm-1": 967, "symmetry": "A1g", "relative_intensity": null, "raman_active": true, "kinetic_energy": "O 70%, V 30%", "motion": "stretches V–O antisymmetrically"}]}, "structure": {"cell": {"a": 5.872, "c": 7.491}, "sites": [["K", "1a", 0, 0, 0], ["K", "2d", "1/3", "2/3", 0.3179], ["Tm", "1b", 0, 0, 0.5], ["V", "2d", "1/3", "2/3", 0.7579], ["O", "2d", "1/3", "2/3", 0.9774], ["O", "6i", 0.1738, 0.8262, 0.6758]], "relaxed_in": "r²SCAN", "starting_structure": "a measured one from the Crystallography Open Database"}, "ground_state": {"method": "r²SCAN", "program": "our DFT code", "energy_above_hull_meV_per_atom": 0, "magnetic_order_without_4f_moments": "none"}, "notes_on_the_results": {"notes": ["The Born charges, as means over directions and each element's atoms, are 1.20 for K, 4.89 for Tm, 3.57 for V and −1.95 for O. A line's dipole needn't follow from the mean Born charges, since their principal values run from −4.19 to −0.70 for O."]}, "run_times": {"this_property": ["Our DFT code, r²SCAN DFPT Γ-point phonons, permittivity and Born charges with their ground state (14 atoms, 48 k-points): 3.1 min on 16 vCPUs (AMD EPYC)."]}}